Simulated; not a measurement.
{"formula": "Ca2SiO4", "space_group": "Pnma", "property": "electric field gradients and quadrupole couplings", "method": {"name": "r²SCAN", "program": "dft", "known_error": "In our tests on 74 crystals, 83 quadrupole couplings of various elements lay typically 10% from the measured ones, and within 25% four times in five, though small ones can be far off."}, "notes": ["The gradients are for atoms at rest. Vzz is the tensor's principal value of largest size. A coupling is the size of eQVzz/h, for the isotope's tabulated quadrupole moment Q (Stone, IAEA, INDC(NDS)-0833, 2021). A site's number counts its element's sites in the structure's order.", "The remaining notes are on the crystal's structure and ground state.", "The gap in r²SCAN is typically 20 to 30% too narrow, by our tests."], "caution": "Some of these results are doubtful; see the notes after them.", "structure": {"cell": {"a": 11.208, "b": 6.747, "c": 5.075}, "sites": [["Ca", "4a", 0, 0, 0], ["Ca", "4c", 0.2193, 0.25, 0.4904], ["Si", "4c", 0.4036, 0.25, 0.9272], ["O", "4c", 0.0391, 0.25, 0.7027], ["O", "4c", 0.4073, 0.25, 0.2475], ["O", "8d", 0.1623, 0.5555, 0.297]], "relaxed_in": "r²SCAN", "starting_structure": "a measured one from the Crystallography Open Database"}, "values": {"sites": {"Ca1": {"Vzz_1e21_V_per_m2": -4.23, "asymmetry": 0.96, "isotope": "43Ca", "quadrupole_coupling_size_MHz": 4.17, "highest_NQR_line_MHz": 0.805}, "Ca2": {"Vzz_1e21_V_per_m2": 3.08, "asymmetry": 0.02, "isotope": "43Ca", "quadrupole_coupling_size_MHz": 3.04, "highest_NQR_line_MHz": 0.651}, "Si": {"Vzz_1e21_V_per_m2": -1.52, "asymmetry": 0.69}, "O1": {"Vzz_1e21_V_per_m2": 4.83, "asymmetry": 0.15, "Vzz_axis": "towards a neighbouring Si", "isotope": "17O", "quadrupole_coupling_size_MHz": 2.99, "highest_NQR_line_MHz": 0.892}, "O2": {"Vzz_1e21_V_per_m2": 4.32, "asymmetry": 0.29, "Vzz_axis": "towards a neighbouring Si", "isotope": "17O", "quadrupole_coupling_size_MHz": 2.68, "highest_NQR_line_MHz": 0.79}, "O3": {"Vzz_1e21_V_per_m2": 4.22, "asymmetry": 0.09, "Vzz_axis": "towards a neighbouring Si", "isotope": "17O", "quadrupole_coupling_size_MHz": 2.61, "highest_NQR_line_MHz": 0.783}}}, "ground_state": {"method": "r²SCAN", "program": "dft", "energy_above_hull_meV_per_atom": 0, "magnetic_order": "none"}, "notes_on_the_results": {"notes": ["By Löwdin's projections, O1's p orbital along the axis of Vzz holds 1.64 electrons, and the two across it 1.75 each on average; O2's p orbital along the axis of Vzz holds 1.64 electrons, and the two across it 1.76 each on average; O3's p orbital along the axis of Vzz holds 1.65 electrons, and the two across it 1.75 each on average. These counts move charge from anions to cations, so they compare only between sites with like neighbours, and to about 0.03 electron. So small an imbalance says little about the gradient.", "Where the asymmetry is near 1, Vzz's sign and axis say little."]}, "run_times": {"this_property": ["r²SCAN single point with electric field gradients (28 atoms, 108 k-points): 4 s on 16 vCPUs (AMD EPYC).", "r²SCAN single point (28 atoms, 108 k-points): 10 s on 16 vCPUs (AMD EPYC).", "Together these used 3.7 vCPU-minutes."]}}